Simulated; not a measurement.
{"formula": "KCu4AsS4", "space_group": "P2_1", "property": "point defect", "of": {"defect": "K vacancy"}, "method": {"name": "r²SCAN supercell at one k-point, searched from several starting structures in PBEsol, corrected for its size, and set against HSE06's band edges", "program": "VASP 6.6.1, with our DFT code for the band edges and the permittivity, and pydefect 0.10.1 for the correction"}, "notes": ["Charges from +1 to −1 were calculated, in a supercell of 80 atoms whose images lie 12.1 Å apart. There, at one mean-value k-point, away from Γ, VASP relaxed five defect structures with PBEsol, and then, with r²SCAN, the best at each charge that the defect held. A relaxation stops, often at its first step in the second functional, once it is predicted to gain under 4 meV more in the first or 8 meV in the second, and that gain is counted. One that runs out of steps may have up to 50 meV left. The size correction (after Kumagai and Oba) uses a static permittivity of 9.0 to 13.6 by axis.", "The remaining notes are on the crystal's structure and ground state.", "r²SCAN puts Cu's and Ag's filled d levels too high, so such a compound's gap is typically 0.6 to 1.1 eV too narrow, and can close."], "values": {"host_band_gap_eV": 2.25, "stable_charges": [0, -1], "transition_levels": [{"charges": "0/-1", "above_valence_band_eV": 0.13, "below_conduction_band_eV": 2.12, "kind": "shallow acceptor"}], "formation_energy_with_fermi_level_at_valence_band_top_eV": {"0": 1.29, "-1": 1.42}, "formation_energy_with_fermi_level_in_mid_gap_eV": 0.3, "growth_for_these_energies": {"favours_the_defect": "most", "chemical_potentials_from_elements_at_0_K_eV": {"K": -2.14}, "in_equilibrium_with": ["the phases into which the crystal would decompose, in its place", "solid Cu₉As₄S₁₂ (structure by analogy)", "solid CuAsS from the Materials Project", "solid KCu₂S₂ from the Materials Project", "solid KCu₃S₂ (structure by analogy)"]}}, "structure": {"cell": {"a": 6.498, "b": 6.388, "c": 9.571, "beta": 102.97}, "sites": [["K", "2a", 0.1749, 0, 0.1363], ["Cu", "2a", 0.1347, 0.4907, 0.3889], ["Cu", "2a", 0.2065, 0.143, 0.5462], ["Cu", "2a", 0.4242, 0.1156, 0.8739], ["Cu", "2a", 0.48, 0.8543, 0.514], ["As", "2a", 0.3014, 0.6392, 0.7474], ["S", "2a", 0.0375, 0.4421, 0.6017], ["S", "2a", 0.1138, 0.9059, 0.8082], ["S", "2a", 0.3438, 0.4379, 0.9481], ["S", "2a", 0.4391, 0.622, 0.341]], "relaxed_in": "r²SCAN", "starting_structure": "a measured one from the Crystallography Open Database"}, "ground_state": {"method": "r²SCAN", "program": "our DFT code", "energy_above_hull_meV_per_atom": 21, "magnetic_order": "none"}, "notes_on_the_results": {"notes": ["Aligned by the mean electrostatic potential, HSE06's valence-band top lies 0.67 eV below r²SCAN's, and its conduction-band bottom 0.13 eV above r²SCAN's, whose gap is 1.44 eV with the supercell's settings. Unless it is said below, a deep level stays put while those edges move, so its depth changes by that edge's shift.", "The level (0/−1) is shallow: no deeper state of its hole was found by a search that began in PBEsol, and a hydrogen-like model with a calculated band mass of 1.2 free-electron masses binds it by roughly 0.13 eV.", "At a charge of −1, its 7 nearest S (at first 3.13 to 3.63 Å away) move by under 0.05 Å on average, its 2 nearest Cu (at first 3.36 to 3.60 Å away) move about 0.05 Å inwards, and its 2 nearest As (at first 3.45 to 3.63 Å away) move about 0.05 Å inwards.", "These energies put the crystal 21 meV per atom above its competing phases of other formulas, which is within the functional's error, so it is taken as level with them, which narrows the chemical potentials' range or fixes them.", "With the Fermi level less than 0.82 eV below the conduction-band bottom its energy is below zero, so it would form until it had pushed the Fermi level back."], "on_the_method": {"known_error": "This sort of defect wasn't checked systematically, but donors' levels deeper than 0.1 eV were 0.4 eV from measured ones on average, and anion vacancies' 0.6 eV; formation energies were 0.5 eV off for Schottky and Frenkel pairs, nearly all in halides, and a like calculation of neutral oxygen vacancies was 0.8 eV off."}}, "run_times": {"this_property": ["Our DFT code, r²SCAN single point (20 atoms, 24 k-points): 24 s on 4 vCPUs (AMD EPYC).", "Our DFT code, HSE06 single point with band energies (20 atoms, 48 k-points, bands at 4 k-points): 4.7 min on 32 vCPUs (AMD EPYC).", "Our DFT code, r²SCAN single point with band energies (20 atoms, 48 k-points, bands at 4 k-points): 16 s on 4 vCPUs (AMD EPYC).", "Our DFT code, r²SCAN DFPT Γ-point phonons, permittivity and Born charges with their ground state (20 atoms, 60 k-points, further k-points of its own for the field's response): 3.3 min on 16 vCPUs (AMD EPYC).", "pydefect, finite-size charge corrections, 5 runs: 2 to 3 s each on 4 vCPUs, summing to 11 s.", "Its runs, timed or not, include those on the perfect crystal, and any on an element, but not those behind its hull of competing phases."]}}